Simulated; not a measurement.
{"formula": "Fe2P3S", "space_group": "Pm", "property": "relaxed structure and formation energy", "method": {"name": "r²SCAN", "program": "dft", "known_error": "On magnetic metals in our tests, it missed measured formation enthalpies by 0.08 eV per atom and volumes by 2% on average. Its competing phases and elements may have used any of our builds. Put on one zero, their energies agreed within 0.13 meV per atom in nine of ten, but about one magnetic run in fifty ended in another state."}, "notes": ["A learned potential took the relaxation's first steps, and DFT finished it. No distortion of lower symmetry was looked for, except any that an order of spins or orbitals brings, so the crystal may be unstable against one.", "The hull is built from a list of measured and predicted phases of these elements, in the same method. Most of those were relaxed by a learned potential and then loosely by DFT, which in a few left the potential's cell as it was.", "In our tests the cohesive energies of 22 transition metals missed by 0.4 eV per atom on average, and a compound carries its elements' errors in proportion.", "The states at the Fermi level are averaged over about 0.1 eV.", "A label such as Fe1 counts that element's sites, in the structure's order.", "Our list of phases has no other structure of this formula, so none was compared.", "r²SCAN can give a metal moments that are too large, or that the real one lacks, and can choose the wrong order."], "caution": "Some of these results are doubtful; see the notes after them.", "structure": {"cell": {"a": 4.801, "b": 2.915, "c": 5.587, "beta": 90.3}, "sites": [["Fe", "1a", 0, 0, 0], ["Fe", "1b", 0.495, 0.5, 0.4967], ["P", "1a", 0.1712, 0, 0.6271], ["P", "1a", 0.8221, 0, 0.3699], ["P", "1b", 0.6775, 0.5, 0.8622], ["S", "1b", 0.322, 0.5, 0.1233]], "relaxed_in": "r²SCAN", "before_relaxation": {"source": "a calculated one from the Open Quantum Materials Database", "space_group": "Pm", "cell": {"a": 4.836, "b": 2.882, "c": 5.587, "beta": 90.35}, "sites": [["Fe", "1a", 0, 0, 0], ["Fe", "1b", 0.4952, 0.5, 0.4964], ["P", "1a", 0.1704, 0, 0.6292], ["P", "1a", 0.8232, 0, 0.3682], ["P", "1b", 0.6783, 0.5, 0.8606], ["S", "1b", 0.3232, 0.5, 0.1251]]}}, "values": {"formation_energy_eV_per_atom": -0.421, "energy_above_hull_meV_per_atom": 44, "cohesive_energy_eV_per_atom": 4.16, "band_gap_eV": 0.0, "states_at_fermi_level_per_eV_per_atom": 0.18, "unenhanced_sommerfeld_coefficient_mJ_per_K2_per_mol_of_atoms": 0.43, "density_g_per_cm3": 5.03, "volume_Å3_per_atom": 13.03, "magnetic_order": "ferrimagnetic", "kind_of_order_is_decided_in_this_method": false, "net_moment_μB_per_formula_unit": 0.35, "dimensions_of_bonding": 3, "is_polar": true, "nearest_neighbours_Å": {"P–P": 2.2, "Fe–P": 2.22, "Fe–S": 2.23}, "neighbours": {"Fe1": "2 S at 2.23 Å, 4 P (2 at 2.24 and 2 at 2.26 Å) and 2 Fe at 2.91 Å [FeS₂P₄ octahedron, angles 80 to 99°]", "Fe2": "5 P (1 at 2.22, 2 at 2.25 and 2 at 2.26 Å), 1 S at 2.24 Å and 2 Fe at 2.91 Å [FeP₅S octahedron, angles 80 to 100°]", "P1": "1 P at 2.20 Å and 3 Fe (1 at 2.24 and 2 at 2.25 Å)", "P2": "1 P at 2.20 Å and 3 Fe (1 at 2.24 and 2 at 2.26 Å)", "P3": "3 Fe (1 at 2.22 and 2 at 2.26 Å) and 1 S at 2.25 Å", "S": "3 Fe (2 at 2.23 and 1 at 2.24 Å) and 1 P at 2.25 Å"}, "lowest_mixture_of_other_formulas": [{"formula": "FeP2", "space_group": "Pnnm", "share_of_atoms": 0.5, "formation_energy_eV_per_atom": -0.433, "structure_is_from": "the Materials Project"}, {"formula": "FePS", "space_group": "P2_1/c", "share_of_atoms": 0.5, "formation_energy_eV_per_atom": -0.498, "structure_is_from": "our own calculations"}], "energy_above_that_mixture_meV_per_atom": 44}, "notes_on_the_results": {"notes": ["The formation energy is relative to ferromagnetic bcc Fe, black P (measured enthalpies usually start from red P or else from white P, which lies higher) and orthorhombic S₈.", "The magnetic order is undecided, since the lowest states are too close to rank with confidence.", "Its electrons could fill whole bands, but these overlap the next by at least 1.64 eV."]}, "run_times": {"relaxation_and_ground_state": ["The learned potential PET-OMat, first guess at the structure, which DFT may not use (6 atoms): 8 s on 4 vCPUs (AMD EPYC).", "r²SCAN single point, 11 runs (6 atoms): from 10 s (120 k-points, spin-polarised) to 27 s (512 k-points, spin-polarised, light settings) on 4 vCPUs (AMD EPYC), summing to 3.4 min.", "r²SCAN single point, 18 runs (spin-polarised): from 6 s (12 atoms, 240 k-points, light settings) to 38 s (24 atoms, 192 k-points, light settings) on 16 vCPUs (AMD EPYC), summing to 4.0 min.", "r²SCAN relaxation, 6 runs (spin-polarised): from 16 s (6 atoms, 500 k-points, 7 steps) to 76 s (24 atoms, 140 k-points, 7 steps) on 16 vCPUs (AMD EPYC), summing to 3.1 min.", "r²SCAN single point with band energies (6 atoms, 1,080 k-points, bands at 708 k-points, spin-polarised): 26 s on 16 vCPUs (AMD EPYC).", "Together these used 2.3 vCPU-hours."]}}